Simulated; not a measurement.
{"formula": "Ca3Au2Sb", "space_group": "P-3m1", "property": "electric field gradients and quadrupole couplings", "method": {"name": "r²SCAN", "program": "dft", "known_error": "These runs use's own PAW data, which differ from the ground state's."}, "notes": ["The gradients are for atoms at rest. Vzz is the tensor's principal value of largest size. A coupling is the size of eQVzz/h, for the isotope's tabulated quadrupole moment Q (Stone, IAEA, INDC(NDS)-0833, 2021). A site's number counts its element's sites in the structure's order.", "Spin–orbit coupling is left out, which can move the gradients at and beside Au and Sb. In our tests it moved some heavy elements' by next to nothing, and Bi's in Bi₂Se₃ by over half."], "caution": "Some of these results are doubtful; see the notes after them.", "values": {"sites": {"Ca1": {"Vzz_1e21_V_per_m2": -0.45, "asymmetry": 0.0, "isotope": "43Ca", "quadrupole_coupling_size_MHz": 0.446, "highest_NQR_line_MHz": 0.096}, "Ca2": {"Vzz_1e21_V_per_m2": -0.03}, "Ca3": {"Vzz_1e21_V_per_m2": 0.97, "asymmetry": 0.0, "isotope": "43Ca", "quadrupole_coupling_size_MHz": 0.958, "highest_NQR_line_MHz": 0.205}, "Au1": {"Vzz_1e21_V_per_m2": -18.1, "asymmetry": 0.0, "Vzz_axis": "along c (towards a neighbouring Ca)", "isotope": "197Au", "quadrupole_coupling_size_MHz": 239, "highest_NQR_line_MHz": 120}, "Au2": {"Vzz_1e21_V_per_m2": -4.4, "asymmetry": 0.0, "Vzz_axis": "along c (towards a neighbouring Ca)", "isotope": "197Au", "quadrupole_coupling_size_MHz": 58.2, "highest_NQR_line_MHz": 29.1}, "Au3": {"Vzz_1e21_V_per_m2": 5.4, "asymmetry": 0.0, "Vzz_axis": "along c (towards a neighbouring Ca)", "isotope": "197Au", "quadrupole_coupling_size_MHz": 71.4, "highest_NQR_line_MHz": 35.7}, "Sb": {"Vzz_1e21_V_per_m2": 4.49, "asymmetry": 0.0, "isotope": "121Sb", "quadrupole_coupling_size_MHz": 59.0, "highest_NQR_line_MHz": 17.7}}}, "structure": {"cell": {"a": 5.145, "c": 13.41}, "sites": [["Ca", "2c", 0, 0, 0.2432], ["Ca", "2d", "1/3", "2/3", 0.082], ["Ca", "2d", "1/3", "2/3", 0.5798], ["Au", "1a", 0, 0, 0], ["Au", "1b", 0, 0, 0.5], ["Au", "2d", "1/3", "2/3", 0.8612], ["Sb", "2d", "1/3", "2/3", 0.3321]], "relaxed_in": "r²SCAN", "starting_structure": "a calculated one from the Alexandria database"}, "ground_state": {"method": "r²SCAN", "program": "dft", "energy_above_hull_meV_per_atom": 57, "magnetic_order": "none"}, "notes_on_the_results": {"notes": ["By Löwdin's projections in the DFT code, Au1's d orbitals hold 9.72 electrons, and dxy + dx²−y² − (dxz + dyz)/2 − dz² is +0.01, with z along the axis of Vzz; Au2's d orbitals hold 9.76 electrons, and dxy + dx²−y² − (dxz + dyz)/2 − dz² is −0.01, with z along the axis of Vzz; Au3's d orbitals hold 9.74 electrons, and dxy + dx²−y² − (dxz + dyz)/2 − dz² is −0.01, with z along the axis of Vzz. These counts move charge from anions to cations, so they compare only between sites with like neighbours, and to about 0.03 electron. A positive imbalance makes Vzz more positive, but uneven p orbitals, which aren't counted, often outweigh it.", "The gradient at Au1, Au2 and Au3 is less sure than the known error says. Those of linear gold(I) were 11 to 38% too small, and those of square-planar gold(III) up to 1.9 mm/s off, most of all where the measured one is near zero.", "At Ca1, Ca2, Ca3 and Sb, a coarser mesh of k-points may change the gradient by up to a quarter, or by 0.04 × 10²¹ V/m² where it is small.", "At Ca2 the asymmetry comes out as 0.00, and 43Ca's coupling and highest NQR line as 0.028 and 0.006 MHz. Only Vzz is given as a value, and it shows only that the gradient is near zero, since in a metal so small a one may be mostly the k-mesh's noise."]}, "run_times": {"this_property": ["r²SCAN single point with electric field gradients (12 atoms, 735 k-points): 76 s on 4 vCPUs (Intel Xeon).", "r²SCAN single point with electric field gradients on a coarser k-mesh as a check (12 atoms, 400 k-points): 34 s on 4 vCPUs (Intel Xeon).", "r²SCAN single point (12 atoms, 400 k-points): 12 s on 16 vCPUs (AMD EPYC).", "Together these used 11 vCPU-minutes."]}}